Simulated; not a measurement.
{"formula": "Li2Pd5Sn", "space_group": "I4/mmm", "property": "orbital make-up of the electronic states", "method": {"name": "r²SCAN, with Löwdin's projections of the states", "program": "our DFT code", "known_error": "In our tests on 61 crystals, our DFT code and VASP agreed within 0.05 eV on a centre and 1 point on a share nine times in ten, but another choice of orbitals often changes a share by 10 to 60% of itself, and typically moves a centre by 0.1 eV, or by 0.3 for an early metal's d and 0.7 for a metal's p."}, "notes": ["Our DFT code projects the states on free atoms' orbitals, made orthogonal by Löwdin's method, and our own script averages over energy, so counts and shares are approximate.", "A shell's centre is the mean energy of the middle 80% of its filled states, over all its element's atoms, and its marks are the means around their 10% and 90% points. Its count includes its share of the bonds, so a formally empty shell has one too.", "Energies are from the Fermi level, and states are counted down to −12 eV, or −17 for Sn 5s and Sn 5p. A shell may have gaps between its marks, so its centre is a mean and needn't be a level. Weight in a distant band can pull a mark far out, and the centre too.", "Densities of states are of both spins, and are converged to about 5%, except beside narrow peaks and in dips. Those at the Fermi level are averaged over about 0.1 eV, so beside a steep edge they take in its tail.", "The rest of the states lies in shells that aren't named, such as most elements' outer s, or in no orbital, as between the atoms. Most metals' empty p shells aren't projected on, so their neighbours' counts and shares take in part of that weight.", "These states are calculated without spin–orbit coupling, which would split Sn 5p."], "structure": {"cell": {"a": 6.362, "c": 5.94}, "sites": [["Li", "4c", 0, 0.5, 0], ["Pd", "2a", 0, 0, 0], ["Pd", "8f", 0.25, 0.25, 0.25], ["Sn", "2b", 0, 0, 0.5]], "relaxed_in": "r²SCAN", "starting_structure": "a calculated one from the Alexandria database"}, "values": {"filled_shells": {"Pd 4d": {"electrons_per_atom": 9.4, "centre_eV": -2.77, "lower_mark_eV": -4.4, "upper_mark_eV": -1.1}, "Sn 5s": {"electrons_per_atom": 1.3, "centre_eV": -8.33, "lower_mark_eV": -9.4, "upper_mark_eV": -2.4}, "Sn 5p": {"electrons_per_atom": 2.7, "centre_eV": -3.97, "lower_mark_eV": -5.6, "upper_mark_eV": -1.1}}, "states_at_the_fermi_level_per_eV_per_atom": 0.32, "mean_states_per_eV_per_atom_in_ranges_from_the_fermi_level": {"−1.5 to 0 eV": 0.8, "−0.3 to 0 eV": 0.32, "0 to 0.3 eV": 0.35, "0 to 1.5 eV": 0.32}, "shares_at_the_fermi_level_percent": {"Pd 4d": 58, "Sn 5p": 14, "Sn 5s": 2, "the rest": 26}, "states_at_the_fermi_level_per_eV_per_atom_of_its_element": {"Pd 4d": 0.3, "Sn 5s": 0.06, "Sn 5p": 0.35}}, "ground_state": {"method": "r²SCAN", "program": "our DFT code", "energy_above_hull_meV_per_atom": 25, "magnetic_order": "none"}, "notes_on_the_results": {"notes": ["Within 1.5 eV of the Fermi level the density of states, per eV and atom and averaged over about 0.1 eV, is highest (1.52) at −1.15 eV. Within 1.5 eV of the Fermi level it is lowest (0.23) at +0.85 eV.", "The remaining notes are on the crystal's structure and ground state.", "The crystal lies 25 meV per atom above another structure of this formula, one built by analogy with a form of Li₂Pd₅Si, in space group Pbam."]}, "run_times": {"this_property": ["Our DFT code, r²SCAN single point with density of states (8 atoms, 8×8×8 k-mesh, 15×15×15 k-mesh for the density of states): 25 s on 16 vCPUs (Intel Xeon)."]}}